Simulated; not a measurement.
{"series": "Ions by the loss of Et from SiEt(NMe2)ₙ, in the gas", "what_changes": "the number of NMe2 ligands, n", "about": "These values are gathered from the members' own records, and the series may have further members that aren't given here. A pair of members is compared in the methods that have both. The methods disagree on it if two put it in opposite orders, each by more than any stated margin, and it's otherwise too close to tell if one is within that margin. Signs are counted likewise. A percentage is null where the mean size is within the margin. Agreement between methods doesn't show that they're right.", "quantities": [{"quantity": "the threshold at 0 K of dissociative attachment, with the electron on what is lost, in eV", "methods_and_checks": ["A threshold is the least energy that an electron has to bring for the parts at rest, with no barrier or resonance calculated, and a negative one means that the step gives out energy. Single points in PySCF, in a triple-zeta basis with diffuse functions (quadruple zeta for CCSD(T)), on ωB97X-D3(BJ) structures, with a shared spin–orbit shift and, unless the value is vertical, zero-point energy. A member may never have been made. Each ion has the lowest form that any start reached. Other isomers weren't searched for, and may lie lower. Thresholds of attachment aren't checked against measurements."], "members": [{"member": "e⁻ + SiEt → Si + C2H5⁻", "ωB97M-V": 3.08, "PBE0-D3(BJ)": 3.16, "r²SCAN-D4": 3.06, "B2GP-PLYP-D3(BJ)": 3.07, "CCSD(T)": 3.0}, {"member": "e⁻ + SiEt(NMe2) → Si(NMe2) + C2H5⁻", "ωB97M-V": 3.18, "PBE0-D3(BJ)": 3.14, "r²SCAN-D4": 3.02, "B2GP-PLYP-D3(BJ)": 3.13, "CCSD(T)": 3.11}, {"member": "e⁻ + SiEt(NMe2)2 → Si(NMe2)2 + C2H5⁻", "ωB97M-V": 1.72, "PBE0-D3(BJ)": 2.05, "r²SCAN-D4": 2.05, "B2GP-PLYP-D3(BJ)": 1.9, "CCSD(T)": 1.78}, {"member": "e⁻ + SiEt(NMe2)3 → Si(NMe2)3 + C2H5⁻", "ωB97M-V": 4.08, "PBE0-D3(BJ)": 3.94, "r²SCAN-D4": 3.78, "B2GP-PLYP-D3(BJ)": 4.01}], "agreement": {"margin": 0.05, "all methods": {"on_each_member's_sign": {"agree": 4, "disagree": 0}, "on_each_pair's_order": {"agree": 5, "disagree": 0, "too_close_to_tell": 1}}, "PBE0-D3(BJ) against ωB97M-V": {"on_each_member's_sign": {"agree": 4, "disagree": 0}, "on_each_pair's_order": {"agree": 5, "disagree": 0, "too_close_to_tell": 1}, "mean_difference": 0.0575, "mean_absolute_difference_as_percent_of_the_mean_size": 4.9, "mean_absolute_difference_in_changes_between_members_as_percent_of_their_mean_size": 21.3}, "r²SCAN-D4 against ωB97M-V": {"on_each_member's_sign": {"agree": 4, "disagree": 0}, "on_each_pair's_order": {"agree": 5, "disagree": 0, "too_close_to_tell": 1}, "mean_difference": -0.0375, "mean_absolute_difference_as_percent_of_the_mean_size": 6.7, "mean_absolute_difference_in_changes_between_members_as_percent_of_their_mean_size": 28.3}, "B2GP-PLYP-D3(BJ) against ωB97M-V": {"on_each_member's_sign": {"agree": 4, "disagree": 0}, "on_each_pair's_order": {"agree": 6, "disagree": 0}, "mean_difference": 0.0125, "mean_absolute_difference_as_percent_of_the_mean_size": 2.6, "mean_absolute_difference_in_changes_between_members_as_percent_of_their_mean_size": 11.0}, "CCSD(T) against ωB97M-V": {"on_each_member's_sign": {"agree": 3, "disagree": 0}, "on_each_pair's_order": {"agree": 3, "disagree": 0}, "mean_difference": -0.03, "mean_absolute_difference_as_percent_of_the_mean_size": 2.6, "mean_absolute_difference_in_changes_between_members_as_percent_of_their_mean_size": 9.6}}}, {"quantity": "the threshold at 0 K of dissociative ionisation, in eV", "methods_and_checks": ["A threshold is the least energy that an electron has to bring for the parts at rest, with no barrier or resonance calculated, and a negative one means that the step gives out energy. Single points in PySCF, in a triple-zeta basis with diffuse functions (quadruple zeta for CCSD(T)), on ωB97X-D3(BJ) structures, with a shared spin–orbit shift and, unless the value is vertical, zero-point energy. A member may never have been made. Each ion has the lowest form that any start reached. Other isomers weren't searched for, and may lie lower. The check that follows covers only the members that are marked as within it. On 16 measured thresholds of dissociative ionisation (of halomethanes, three hydrides and three carbonyls), ωB97M-V is off by a mean of 0.25 eV (2.1%), which passes the limit of 3% that was set beforehand, as do its trends."], "members": [{"member": "e⁻ + SiEt → Si⁺ + C2H5 + 2 e⁻", "ωB97M-V": 10.73, "PBE0-D3(BJ)": 10.96, "r²SCAN-D4": 10.91, "B2GP-PLYP-D3(BJ)": 10.73, "CCSD(T)": 10.89}, {"member": "e⁻ + SiEt(NMe2) → Si(NMe2)⁺ + C2H5 + 2 e⁻", "ωB97M-V": 9.17, "PBE0-D3(BJ)": 9.28, "r²SCAN-D4": 9.17, "B2GP-PLYP-D3(BJ)": 9.14, "CCSD(T)": 9.29}, {"member": "e⁻ + SiEt(NMe2)2 → Si(NMe2)2⁺ + C2H5 + 2 e⁻", "ωB97M-V": 9.03, "PBE0-D3(BJ)": 9.0, "r²SCAN-D4": 8.84, "B2GP-PLYP-D3(BJ)": 8.93, "CCSD(T)": 9.09}, {"member": "e⁻ + SiEt(NMe2)3 → Si(NMe2)3⁺ + C2H5 + 2 e⁻", "ωB97M-V": 8.62, "PBE0-D3(BJ)": 8.53, "r²SCAN-D4": 8.35, "B2GP-PLYP-D3(BJ)": 8.47}], "agreement": {"margin": 0.05, "all methods": {"on_each_member's_sign": {"agree": 4, "disagree": 0}, "on_each_pair's_order": {"agree": 6, "disagree": 0}}, "PBE0-D3(BJ) against ωB97M-V": {"on_each_member's_sign": {"agree": 4, "disagree": 0}, "on_each_pair's_order": {"agree": 6, "disagree": 0}, "mean_difference": 0.055, "mean_absolute_difference_as_percent_of_the_mean_size": 1.2, "mean_absolute_difference_in_changes_between_members_as_percent_of_their_mean_size": 17.0}, "r²SCAN-D4 against ωB97M-V": {"on_each_member's_sign": {"agree": 4, "disagree": 0}, "on_each_pair's_order": {"agree": 6, "disagree": 0}, "mean_difference": -0.07, "mean_absolute_difference_as_percent_of_the_mean_size": 1.7, "mean_absolute_difference_in_changes_between_members_as_percent_of_their_mean_size": 23.8}, "B2GP-PLYP-D3(BJ) against ωB97M-V": {"on_each_member's_sign": {"agree": 4, "disagree": 0}, "on_each_pair's_order": {"agree": 6, "disagree": 0}, "mean_difference": -0.07, "mean_absolute_difference_as_percent_of_the_mean_size": 0.7, "mean_absolute_difference_in_changes_between_members_as_percent_of_their_mean_size": 8.0}, "CCSD(T) against ωB97M-V": {"on_each_member's_sign": {"agree": 3, "disagree": 0}, "on_each_pair's_order": {"agree": 3, "disagree": 0}, "mean_difference": 0.113, "mean_absolute_difference_as_percent_of_the_mean_size": 1.2, "mean_absolute_difference_in_changes_between_members_as_percent_of_their_mean_size": 5.9}}}, {"quantity": "the threshold at 0 K of dissociative attachment, with the electron on what remains, in eV", "methods_and_checks": ["A threshold is the least energy that an electron has to bring for the parts at rest, with no barrier or resonance calculated, and a negative one means that the step gives out energy. Single points in PySCF, in a triple-zeta basis with diffuse functions (quadruple zeta for CCSD(T)), on ωB97X-D3(BJ) structures, with a shared spin–orbit shift and, unless the value is vertical, zero-point energy. A member may never have been made. Each ion has the lowest form that any start reached. Other isomers weren't searched for, and may lie lower. Thresholds of attachment aren't checked against measurements."], "members": [{"member": "e⁻ + SiEt → Si⁻ + C2H5", "ωB97M-V": 1.56, "PBE0-D3(BJ)": 1.32, "r²SCAN-D4": 1.09, "B2GP-PLYP-D3(BJ)": 1.48, "CCSD(T)": 1.37}, {"member": "e⁻ + SiEt(NMe2) → Si(NMe2)⁻ + C2H5", "note": "The singlet of Si(NMe2)⁻ lies too close to its triplet to be sure of its spin.", "ωB97M-V": 2.88, "PBE0-D3(BJ)": 2.51, "r²SCAN-D4": 2.29, "B2GP-PLYP-D3(BJ)": 2.72, "CCSD(T)": 2.75}, {"member": "e⁻ + SiEt(NMe2)3 → Si(NMe2)3⁻ + C2H5", "ωB97M-V": 2.71, "PBE0-D3(BJ)": 2.65, "r²SCAN-D4": 2.47, "B2GP-PLYP-D3(BJ)": 2.74}], "agreement": {"margin": 0.05, "all methods": {"on_each_member's_sign": {"agree": 3, "disagree": 0}, "on_each_pair's_order": {"agree": 2, "disagree": 1}}, "PBE0-D3(BJ) against ωB97M-V": {"on_each_member's_sign": {"agree": 3, "disagree": 0}, "on_each_pair's_order": {"agree": 2, "disagree": 1}, "mean_difference": -0.223, "mean_absolute_difference_as_percent_of_the_mean_size": 9.4, "mean_absolute_difference_in_changes_between_members_as_percent_of_their_mean_size": 23.5}, "r²SCAN-D4 against ωB97M-V": {"on_each_member's_sign": {"agree": 3, "disagree": 0}, "on_each_pair's_order": {"agree": 2, "disagree": 1}, "mean_difference": -0.433, "mean_absolute_difference_as_percent_of_the_mean_size": 18.2, "mean_absolute_difference_in_changes_between_members_as_percent_of_their_mean_size": 26.5}, "B2GP-PLYP-D3(BJ) against ωB97M-V": {"on_each_member's_sign": {"agree": 3, "disagree": 0}, "on_each_pair's_order": {"agree": 2, "disagree": 0, "too_close_to_tell": 1}, "mean_difference": -0.07, "mean_absolute_difference_as_percent_of_the_mean_size": 3.8, "mean_absolute_difference_in_changes_between_members_as_percent_of_their_mean_size": 14.4}, "CCSD(T) against ωB97M-V": {"on_each_member's_sign": {"agree": 2, "disagree": 0}, "on_each_pair's_order": {"agree": 1, "disagree": 0}, "mean_difference": -0.16, "mean_absolute_difference_as_percent_of_the_mean_size": 7.2, "mean_absolute_difference_in_changes_between_members_as_percent_of_their_mean_size": 4.5}}}]}